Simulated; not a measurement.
{"formula": "Li8Nb2O9", "space_group": "P-1", "property": "point defect", "of": {"defect": "Gd on Li's site", "site": ["Li", "2i", 0.2856, 0.6274, 0.0498]}, "method": {"name": "HSE06 supercell at one k-point, with the atoms held where r²SCAN left them after a search in PBEsol, and corrected for its size, with the 4f electrons of Gd held in the core, as many as Gd³⁺ has", "program": "VASP 6.6.1, with our DFT code for the band gap and the permittivities, and pydefect 0.10.1 for the correction", "known_error": "This sort of defect wasn't checked systematically, but donors' levels deeper than 0.1 eV were 0.3 eV from measured ones on average, and anion vacancies' 0.5 eV; any level at which the 4f shell of Gd gains or loses an electron is missing, and so is any charge that needs one."}, "notes": ["Charges from +2 to −2 were calculated, in a supercell of 152 atoms whose images lie 8.8 Å apart. There, at one mean-value k-point, away from Γ, VASP relaxed 22 defect structures with PBEsol, and then, with r²SCAN, the best at each charge that the defect held. A relaxation stops, often at its first step in the second functional, once it is predicted to gain under 4 meV more in the first or 8 meV in the second, and that gain is counted. One that runs out of steps may have up to 50 meV left. The size correction (after Kumagai and Oba) uses a static permittivity of 18 to 21 by axis. Of three sites it is on the one that is lowest at a charge of +2, by 0.15 and 0.47 eV in PBEsol. Its other charges were started only there, and on another site its levels may differ. Of the 16 sites that Li has, only three were calculated.", "The 4f electrons of Gd are held in the core, so any band edge, level or trapping that they would bring is left out.", "Each charge's spin was chosen at a k-point that splits degenerate levels, and in PBEsol unless another came close there, so a higher one may be the true one. Only the nearest neighbours are listed, so longer bonds may be left out.", "In such a compound of Nb, HSE06's gap may be too wide as well as too narrow, and the levels' depths err with it.", "The remaining notes are on the crystal's structure and ground state.", "In a wide-gap oxide of Ti, V, Nb, Ta, Mo or W, the gap in r²SCAN is typically 0 to 15% below the measured edge of absorption, by our tests."], "caution": "Some of these results are doubtful; see the notes after them.", "values": {"host_band_gap_eV": 4.94, "stable_charges": null, "transition_levels": [{"charges": "+2/+1", "above_valence_band_eV": 3.9, "below_conduction_band_eV": 1.04}, {"charges": "+1/0", "above_valence_band_eV": 4.21, "below_conduction_band_eV": 0.73}, {"charges": "0/-1", "above_valence_band_eV": null, "below_conduction_band_eV": null}]}, "structure": {"cell": {"a": 5.845, "b": 8.763, "c": 15.144, "alpha": 87.15, "beta": 79.16, "gamma": 70.65}, "sites": [["Li", "2i", 0.0216, 0.1257, 0.0429], ["Li", "2i", 0.0672, 0.6216, 0.462], ["Li", "2i", 0.0913, 0.8776, 0.7368], ["Li", "2i", 0.0957, 0.4083, 0.1429], ["Li", "2i", 0.1705, 0.6239, 0.2383], ["Li", "2i", 0.1751, 0.8702, 0.5372], ["Li", "2i", 0.2056, 0.3732, 0.9605], ["Li", "2i", 0.2445, 0.909, 0.3459], ["Li", "2i", 0.2856, 0.6274, 0.0498], ["Li", "2i", 0.2897, 0.3758, 0.7625], ["Li", "2i", 0.3297, 0.1289, 0.4456], ["Li", "2i", 0.3684, 0.8394, 0.1599], ["Li", "2i", 0.416, 0.3789, 0.5235], ["Li", "2i", 0.4395, 0.8771, 0.9781], ["Li", "2i", 0.4496, 0.1246, 0.261], ["Li", "2i", 0.4741, 0.6589, 0.6483], ["Nb", "2i", 0.0065, 0.3735, 0.3498], ["Nb", "2i", 0.1413, 0.1245, 0.8565], ["Nb", "2i", 0.2426, 0.1274, 0.6385], ["Nb", "2i", 0.3924, 0.6237, 0.8553], ["O", "2i", 0.0229, 0.3555, 0.8567], ["O", "2i", 0.0367, 0.1369, 0.5546], ["O", "2i", 0.0422, 0.8739, 0.2523], ["O", "2i", 0.1005, 0.6342, 0.9404], ["O", "2i", 0.1034, 0.3764, 0.6574], ["O", "2i", 0.1302, 0.1431, 0.3436], ["O", "2i", 0.1462, 0.8877, 0.0629], ["O", "2i", 0.193, 0.6235, 0.7494], ["O", "2i", 0.2053, 0.3842, 0.4365], ["O", "2i", 0.2638, 0.8731, 0.8429], ["O", "2i", 0.2775, 0.6142, 0.5593], ["O", "2i", 0.3094, 0.3725, 0.2471], ["O", "2i", 0.3401, 0.113, 0.9437], ["O", "2i", 0.359, 0.8961, 0.643], ["O", "2i", 0.4217, 0.364, 0.0563], ["O", "2i", 0.4238, 0.1251, 0.7506], ["O", "2i", 0.4747, 0.8575, 0.441], ["O", "2i", 0.4882, 0.6059, 0.1558]], "relaxed_in": "r²SCAN", "starting_structure": "a calculated one from the Materials Project"}, "ground_state": {"method": "r²SCAN", "program": "our DFT code", "energy_above_hull_meV_per_atom": 0, "magnetic_order": "none"}, "notes_on_the_results": {"notes": ["VASP then ran HSE06 on four of the defect's structures and on the perfect cell, with the atoms held. Those are the states that were stable in r²SCAN or might become so, and the hybrid hasn't tested any other charge. The valence-band top is the perfect cell's highest level, moved by r²SCAN's step from its k-point to the true top, and the gap of 4.9 eV is HSE06's by our DFT code.", "The study in r²SCAN has these doubts. At a charge of −1, but for the move of the conduction-band bottom to HSE06's, electrons are bound hardly more deeply than in the perfect crystal, if at all, and may lie on the host. So that charge isn't counted. Whether a charge more negative than 0 is stable isn't known, since that turns on an energy that this method can't give. The hybrid ran only on its structures, so a level beside a charge of −1 isn't settled here either.", "As the Fermi level rises through the gap, the defect's charge seems to go from +2 to +1, then 0, then −1. (+2/+1) lies 3.90 eV above the valence-band top and 1.04 eV below the conduction-band bottom. (+1/0) lies 4.21 eV above the valence-band top and 0.73 eV below the conduction-band bottom. (0/−1) isn't settled, and came out 4.70 eV above the valence-band top and 0.24 eV below the conduction-band bottom.", "Counting from the valence-band top, the study from r²SCAN's energies, in the same gap, has (+2/+1) at 3.99 eV; (+1/0) at 4.26 eV; (0/−1) at 4.64 eV. Not all of that study's levels are settled.", "At a charge of +2, it has 6 O at 2.20 to 2.25 Å, where Li had 6 O at 2.04 to 2.18 Å. At a charge of +1, with one unpaired electron and 74% of the atoms' spin on one Nb, it has 6 O at 2.21 to 2.28 Å, where Li had 6 O at 2.04 to 2.18 Å. At a charge of 0, with two unpaired electrons and 75% of the atoms' spin on two Nb, it has 6 O at 2.21 to 2.29 Å, where Li had 6 O at 2.04 to 2.18 Å. At a charge of −1, with three unpaired electrons and 79% of the atoms' spin on three Nb, it has 6 O at 2.22 to 2.26 Å, where Li had 6 O at 2.04 to 2.18 Å."]}, "run_times": {"this_property": ["Our DFT code, r²SCAN single point (76 atoms, 16 k-points): 25 s on 4 vCPUs (Intel Xeon 6975P-C).", "Our DFT code, HSE06 single point with band energies (76 atoms, 12 k-points, bands at 3 k-points): 5.0 min on 32 vCPUs (Intel Xeon).", "Our DFT code, r²SCAN single point with band energies (76 atoms, 30 k-points, bands at 4 k-points): 11 s on 16 vCPUs (AMD EPYC).", "Our DFT code, r²SCAN DFPT Γ-point phonons, permittivity and Born charges with their ground state (76 atoms, 16 k-points, further k-points of its own for the field's response): 13 s on one H100 GPU.", "pydefect, finite-size charge corrections, 24 runs: 2 to 4 s each on 4 vCPUs, summing to 59 s.", "Its runs, timed or not, include those on the perfect crystal, and the semilocal search for the defect's structures."]}}